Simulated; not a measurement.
{"formula": "MnS", "space_group": "F-43m", "property": "relaxed structure and ground state", "method": {"name": "BLYP", "program": "dft", "in_general": "The crystal is relaxed with density functional theory in a plane-wave PAW code, using BLYP, a GGA functional, with spin. DFT starts from a learned potential's guess (PET-MAD or PET-OMat) where that lies near the starting structure, and from the starting structure too where the guess goes far. A few collinear magnetic orders are tried wherever a moment survives, and the relaxation keeps the starting symmetry unless such an order lowers it. All this is at 0 K, for perfectly ordered crystals, without zero-point energy, spin–orbit coupling, a Hubbard U or long-range dispersion forces."}, "structure": {"cell": {"a": 5.582}, "sites": [["Mn", "4a", 0, 0, 0], ["S", "4c", 0.25, 0.25, 0.25]], "relaxed_in": "BLYP", "starting_structure": "a measured one from the Crystallography Open Database", "before_relaxation": {"space_group": "F-43m", "cell": {"a": 5.6}, "sites": [["Mn", "4a", 0, 0, 0], ["S", "4c", 0.25, 0.25, 0.25]]}}, "values": {"volume_Å3_per_atom": 21.74, "density_g_per_cm3": 3.32, "formation_energy_eV_per_atom": -0.763, "band_gap_eV": 1.17, "least_direct_gap_eV": 1.35, "magnetic_order": "antiferromagnetic", "net_spin_moment_μB_per_formula_unit": 0.0, "largest_atomic_spin_moment_μB": 3.91}, "measured": ["Measured at an unlisted temperature: a = 5.600 Å (Wyckoff, Crystal Structures, volume 1, 1963; COD 9008854). The relaxed volume is 1.0% smaller."], "notes_on_the_results": {"notes": ["Relaxed MnS: space group F-43m, 2 atoms in the primitive cell, 21.74 Å³ per atom, 3.32 g/cm³", "Neighbours: Mn has 4 S at 2.42 Å [MnS₄ tetrahedron]. S has 4 Mn at 2.42 Å. The shortest Mn–Mn distance is 3.95 Å.", "Formation energy: −0.763 eV per atom, from α-Mn (space group I-43m, taken as ferrimagnetic, unlike the real metal) and orthorhombic S₈ (space group Fddd).", "Magnetism: antiferromagnetic, with no net moment. Spins are opposed in 2/3 of the Mn–Mn pairs at 3.95 Å and in 1/3 at 5.58 Å. The moments within atomic spheres, whose radii are about 0.4 of each atom's shortest bond and so grow with it, are Mn ±3.91 μB.", "This is the lowest state found from five collinear starts. On the structure relaxed from parallel spins, rougher runs with fewer k-points give the states these energies in meV per Mn, by the share of Mn–Mn pairs that are opposed: this order (2/3 at 4.06 Å and 1/3 at 5.74 Å), −259; 2/3 at 4.06 Å and none at 5.74 Å, −254; 7/12 at 4.06 Å and half at 5.74 Å, −230; half at 4.06 Å and all at 5.74 Å, −198; parallel, 0. With each relaxed and with the full k-points, this state lies 307 meV per Mn below parallel spins. In the list, the state at 0 is a metal.", "This order strains the crystal by up to 0.4%, which is averaged out in the structure above.", "Band gap (BLYP): 1.17 eV, indirect. The least direct gap is 1.35 eV. That is in the zone of the magnetic cell, which is 4 times as large as the crystal's primitive cell and folds its bands."]}, "run_times": {"this_calculation": ["BLYP single point, 10 runs (spin-polarised): from 2 s (2 atoms, 6×6×6 k-mesh) to 45 s (8 atoms, 432 k-points, light settings) on 4 vCPUs (Intel Xeon), summing to 3.5 min.", "BLYP single point (8 atoms, 432 k-points, spin-polarised, light settings): 12 s on 16 vCPUs (Intel Xeon).", "BLYP relaxation, 5 runs (spin-polarised): from 37 s (2 atoms, 16×16×16 k-mesh, 2 steps) to 77 s (8 atoms, 75 k-points, 5 steps) on 4 vCPUs (Intel Xeon), summing to 4.6 min.", "BLYP single point with band energies, 2 runs (8 atoms, 256 k-points, spin-polarised): 63 s (bands at 20 k-points) and 73 s (bands at 39 k-points) on 4 vCPUs (Intel Xeon).", "Together these used 45 vCPU-minutes."]}}